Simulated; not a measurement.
{"formula": "NaTl2InF6", "space_group": "Fm-3m", "property": "band gap", "method": {"name": "HSE06, without phonons or spin–orbit coupling, but for the values that name the coupling", "program": "dft", "known_error": "In our tests on ten halides of Tl or Pb, HSE06 without spin–orbit coupling missed the measured gap by 0.3 eV on average, either way."}, "notes": ["The change that spin–orbit coupling makes to the gap is from HSE06 made self-consistent with it.", "In our tests on five halides of Tl or Pb, HSE06's gap with the coupling was 0.4 to 1.0 eV narrower than the measured one."], "structure": {"cell": {"a": 8.649}, "sites": [["Na", "4a", 0, 0, 0], ["Tl", "8c", 0.25, 0.25, 0.25], ["In", "4b", 0.5, 0.5, 0.5], ["F", "24e", 0.2598, 0, 0]], "relaxed_in": "r²SCAN", "starting_structure": "a calculated one from the Materials Project"}, "values": {"band_gap_eV": 5.49, "gap_type": "direct", "valence_top_at": "X", "conduction_bottom_at": "X", "least_direct_gap_eV": 5.49, "band_gap_with_spin_orbit_eV": 5.31, "least_direct_gap_with_spin_orbit_eV": 5.31}, "ground_state": {"method": "r²SCAN", "program": "dft", "energy_above_hull_meV_per_atom": 0, "band_gap_eV": 4.77, "band_gap_with_spin_orbit_eV": 4.58, "magnetic_order": "none"}, "run_times": {"this_property": ["HSE06 single point with band energies, 3 runs (10 atoms, 3×3×3 k-mesh): from 6 s (bands at 3 k-points) to 9 s (bands at 2 k-points) on 16 vCPUs, summing to 23 s.", "HSE06+SOC single point with band energies (10 atoms, 3×3×3 k-mesh, bands at 2 k-points): 35 s on 16 vCPUs (AMD EPYC).", "Together these used 15 vCPU-minutes."]}}